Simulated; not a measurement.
{"material": "amorphous Si₆₄Mg₂₇Ca₉ oxynitride with 23% N", "nominal_atomic_percent": {"Ca": 3.64, "Mg": 10.93, "N": 13.69, "O": 45.84, "Si": 25.9}, "how_its_cells_were_made": "The learned potential PET-MAD-S 1.6 cooled 6 melts of about 102 atoms (starting temperature 3700 to 4200 K) at 80 to 92 K/ps, with its pressure corrected to DFT's, to 45% of their starting temperature, and then to 300 K in a few ps. VASP, in r²SCAN+rVV10 without spin, then relaxed each glass's atoms and volume at 0 K. Springs kept the hot anions from pairing. So fast a quench leaves more disorder than a real glass has, and the composition may really crystallise or unmix.", "cell": "Number 2 of 6. One cell's values scatter about the glass's.", "atoms_in_the_cell": {"Ca": 3, "Mg": 11, "N": 14, "O": 47, "Si": 27}, "structure": {"method": "A learned potential's quench, last relaxed in r²SCAN+rVV10 by our DFT code.", "cubic_cell_side_angstrom": 10.804, "positions_angstrom": {"Ca": [[3.11, 5.81, 7.71], [2.47, 9.85, 8.88], [1.32, 3.9, 4.65]], "Mg": [[0.52, 1.66, 7.39], [6.73, 9.89, 3.66], [9.56, 0.24, 5.65], [10.01, 0.6, 0.17], [8.13, 6.13, 1.06], [8.77, 1.65, 3.01], [1.51, 10.45, 2.35], [8.65, 6.95, 3.96], [10.38, 8.43, 6.36], [2.71, 4.65, 0.2], [6.52, 9.04, 1.05]], "N": [[4.36, 1.68, 1.85], [6.67, 8.97, 8.59], [3.17, 10.2, 5.95], [2.21, 2.08, 6.28], [3.71, 7.73, 0.57], [9.29, 1.82, 6.84], [4.42, 3.93, 6.91], [7.06, 0.54, 8.08], [2.22, 8.56, 2.85], [10.34, 7.89, 8.25], [2.3, 0.87, 3.71], [7.38, 3.39, 7.11], [6.01, 9.72, 6.0], [5.53, 10.57, 10.73]], "O": [[1.45, 6.24, 1.1], [6.62, 2.44, 0.5], [8.72, 9.57, 6.54], [4.9, 1.45, 6.0], [5.94, 7.02, 6.86], [5.11, 9.15, 2.53], [2.14, 3.24, 2.36], [3.1, 10.21, 1.18], [0.9, 1.69, 0.82], [6.06, 3.46, 2.86], [2.96, 8.09, 7.55], [0.85, 0.93, 9.17], [3.18, 1.11, 10.21], [2.37, 6.15, 9.67], [9.13, 2.12, 1.13], [10.65, 2.31, 3.37], [8.06, 3.01, 4.46], [6.34, 4.82, 5.15], [10.39, 8.57, 3.85], [6.92, 7.86, 4.47], [9.56, 9.77, 10.17], [8.86, 10.7, 3.95], [1.88, 3.4, 9.83], [0.91, 6.17, 3.58], [5.16, 6.66, 9.27], [6.85, 0.94, 2.73], [1.49, 8.06, 5.41], [8.09, 8.99, 2.28], [9.96, 4.15, 5.69], [10.45, 10.37, 1.88], [9.73, 6.68, 5.71], [4.18, 7.79, 5.18], [0.61, 0.01, 5.95], [4.55, 10.65, 8.17], [9.56, 7.0, 10.37], [3.72, 3.09, 4.34], [1.14, 8.49, 10.43], [6.42, 7.13, 0.67], [1.28, 5.35, 6.4], [4.51, 5.11, 0.56], [8.25, 4.52, 0.08], [9.72, 6.74, 2.13], [7.85, 5.39, 3.08], [9.93, 5.23, 8.04], [8.55, 2.27, 9.48], [7.76, 6.48, 8.55], [10.79, 4.31, 1.72]], "Si": [[9.37, 6.58, 8.76], [4.99, 6.56, 0.15], [5.92, 10.46, 9.12], [7.32, 9.85, 7.23], [2.04, 0.6, 5.36], [3.21, 2.13, 3.08], [10.33, 8.44, 9.84], [2.96, 8.51, 6.02], [5.99, 4.1, 6.54], [3.64, 8.78, 1.96], [0.53, 2.81, 2.02], [6.01, 2.09, 1.97], [9.46, 9.61, 2.87], [2.15, 7.23, 10.8], [7.99, 1.95, 8.01], [0.22, 5.87, 2.07], [1.13, 7.82, 3.82], [4.16, 0.52, 0.59], [3.77, 2.67, 5.98], [8.71, 3.16, 5.98], [10.49, 5.5, 6.52], [8.13, 2.97, 0.13], [1.74, 1.88, 10.15], [4.69, 10.73, 6.51], [7.07, 4.24, 3.8], [6.38, 7.3, 8.42], [5.77, 8.0, 5.55]]}}, "density": {"method": "The volume that VASP's r²SCAN+rVV10 gave after the learned potential's quench.", "known_error": "It was 4% from the measured density (root mean square) in 45 oxide glasses and dense films.", "g_per_cm3": 2.76}, "thermal_conductivity": {"method": "Calculated by the harmonic theory of Allen and Feldman, in r²SCAN+rVV10 without spin, by our plane-wave PAW DFT code. That relaxed the cell's atoms again at its volume, to 0.003 eV/Å, and found its force constants by perturbation theory, at 500 eV and Γ. They were interpolated to 4×4×4 wavevectors, with the long-ranged forces of the Born charges. A mode's diffusivity sums its couplings to the others by the heat flux, and we gave that sum's delta function a Gaussian's standard deviation of 1.4 meV, which is four spacings of the lower half of the modes. The modes have Bose–Einstein statistics, and the structure is frozen at every temperature. Anharmonicity, the long free paths of sound waves, any electrons' heat and a film's interfaces are left out.", "known_error": "It usually reads low, and it failed its check on films. For about 55 bulk oxide glasses at room temperature, it gave a median 0.8 of the measured value, and 0.65 to 1.1 for eight in ten. About a quarter of those were measured as diffusivities, which we multiplied by our own heat capacities. For 19 oxide and nitride films the median was 0.8 too, but that range was 0.5 to 1.6, and it predicted the changes between one laboratory's films no better than assuming none. In–Zn and In–Ga–Zn oxides read 0.45 to 0.75, and no oxide of Hf or Zr could be checked. Other temperatures are nearly unchecked, and the cold values can be much lower still, as Si₃N₄'s was at 100 K.", "at_300_k_w_per_m_k": 0.997, "along_x_y_and_z_at_300_k_w_per_m_k": [1.09, 0.919, 0.985], "by_temperature_w_per_m_k": {"100 K": 0.458, "150 K": 0.669, "200 K": 0.816, "250 K": 0.92, "300 K": 0.997, "400 K": 1.1, "500 K": 1.16, "600 K": 1.2}}, "dielectric_response": {"method": "Perturbation theory in r²SCAN+rVV10 by our DFT code, on a shifted 2×2×2 mesh, with the ions' part from the harmonic modes at Γ. One soft mode can dominate that part in a cell.", "known_error": "These weren't themselves checked against measurements. In 356 oxide cells both constants were a median 2% above those of a method in VASP, whose static constant erred by about 25% against measured oxides. That one was 1.6 to 1.8 times too high for five of nine films with much La or Zr, and only 0.4 to 0.6 of the four highest measured constants, those of Nb₂O₅, SrTa₂O₆, LaLuO₃ and a bismuth borate.", "electronic_dielectric_constant": 2.81, "static_dielectric_constant": 7.57, "mean_born_charges_e": {"Ca": 2.44, "Mg": 2.07, "N": -2.08, "O": -1.77, "Si": 3.05}}, "run_times": ["r²SCAN+rVV10 relaxation, perturbation theory with a field and Allen–Feldman sums in our DFT code (102 atoms): 411 s on 16 vCPUs (AMD EPYC)."]}